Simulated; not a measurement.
{"formula": "LiPb2InI6", "space_group": "R3", "property": "electric field gradients and quadrupole couplings", "method": {"name": "r²SCAN+rVV10", "program": "dft", "known_error": "In our tests on 74 crystals, 83 quadrupole couplings of various elements lay typically 10% from the measured ones, and within 25% four times in five, though small ones can be far off."}, "notes": ["The gradients are for atoms at rest. Vzz is the tensor's principal value of largest size. A coupling is the size of eQVzz/h, for the isotope's tabulated quadrupole moment Q (Stone, IAEA, INDC(NDS)-0833, 2021). A site's number counts its element's sites in the structure's order.", "Spin–orbit coupling is left out, which can move the gradients at and beside Pb, In and I. In our tests it moved some heavy elements' by next to nothing, and Bi's in Bi₂Se₃ by over half.", "We haven't compared a gradient at Pb1 and Pb2 with measurement, so the known error doesn't cover it.", "The remaining notes are on the crystal's structure and ground state.", "Without spin–orbit coupling, the gap in r²SCAN+rVV10 of a compound of Pb, Bi or Po can be far wider than the real one, as it is in PbTe and Bi₂Te₃.", "With spin–orbit coupling a gap in r²SCAN+rVV10 is usually too narrow, so it needn't be nearer the real one than the gap without."], "caution": "Some of these results are doubtful; see the notes after them.", "structure": {"cell": {"a": 7.939, "c": 22.209}, "sites": [["Li", "3a", 0, 0, 0], ["Pb", "3a", 0, 0, 0.1835], ["Pb", "3a", 0, 0, 0.6724], ["In", "3a", 0, 0, 0.4902], ["I", "9b", 0.0194, 0.351, 0.5906], ["I", "9b", 0.0399, 0.6838, 0.749]], "relaxed_in": "r²SCAN+rVV10", "starting_structure": "a calculated one from the Alexandria database"}, "values": {"sites": {"Li": {"Vzz_1e21_V_per_m2": 0.0}, "Pb1": {"Vzz_1e21_V_per_m2": 0.103, "asymmetry": 0.0}, "Pb2": {"Vzz_1e21_V_per_m2": 1.9, "asymmetry": 0.0}, "In": {"Vzz_1e21_V_per_m2": 0.42, "asymmetry": 0.0, "isotope": "115In", "quadrupole_coupling_size_MHz": 7.79, "highest_NQR_line_MHz": 1.3}, "I1": {"Vzz_1e21_V_per_m2": 21.7, "asymmetry": 0.93, "Vzz_axis": "at 62° to its shortest bond (to Li)", "isotope": "127I", "quadrupole_coupling_size_MHz": 361, "highest_NQR_line_MHz": 96.4}, "I2": {"Vzz_1e21_V_per_m2": 24.6, "asymmetry": 0.55, "Vzz_axis": "at 88° to its shortest bond (to Li)", "isotope": "127I", "quadrupole_coupling_size_MHz": 409, "highest_NQR_line_MHz": 117}}}, "ground_state": {"method": "r²SCAN+rVV10", "program": "dft", "energy_above_hull_meV_per_atom": 55, "magnetic_order": "none"}, "notes_on_the_results": {"notes": ["By Löwdin's projections, I1's p orbital along the axis of Vzz holds 1.66 electrons, and the two across it 1.84 each on average; I2's p orbital along the axis of Vzz holds 1.64 electrons, and the two across it 1.85 each on average. These counts move charge from anions to cations, so they compare only between sites with like neighbours, and to about 0.03 electron. In our tests such counts followed large changes of a gradient, but not always those of about 10%.", "At Li, Vzz is under 0.005 in size, and is counted as zero.", "Where the asymmetry is near 1, Vzz's sign and axis say little."]}, "run_times": {"this_property": ["r²SCAN+rVV10 single point with electric field gradients (10 atoms, 100 k-points): 57 s on 4 vCPUs (Intel Xeon).", "r²SCAN+rVV10 single point (10 atoms, 100 k-points): 73 s on 4 vCPUs (Intel Xeon).", "Together these used 8.7 vCPU-minutes."]}}